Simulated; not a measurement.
{"formula": "SrPdCuZn2", "space_group": "Imm2", "property": "Bader charges", "method": {"name": "r²SCAN, with Bader's analysis of the density", "program": "our DFT code", "known_error": "In our tests on over 100 crystals, our DFT code's and VASP's mean charges of an element differed by 0.01 e in the median, and by about 0.3 e at most, in perchlorates, where our DFT code's match a calculation with all the electrons."}, "notes": ["Sites are numbered by element in the order of the structure's list, and are given only where an element's atoms differ by 0.05 e or more.", "A Bader charge is not an oxidation state: in a salt it's usually smaller, and in an alloy it also counts how the atoms share the space.", "Our own script averages the atoms' charges, and gives any maximum of the density on a bond between two like atoms of a non-metal or metalloid to those atoms.", "Electrons between the atoms, as in an electride, count as an atom's unless the density has a maximum there."], "values": {"mean_charges_e": {"Sr": 1.39, "Pd": -0.94, "Cu": -0.24, "Zn": -0.11}, "charges_of_unlike_sites_e": {"Zn1": -0.22, "Zn2": 0.0}, "mean_basin_volumes_Å3": {"Sr": 18.6, "Pd": 24.2, "Cu": 17.5, "Zn": 18.0}}, "structure": {"cell": {"a": 4.232, "b": 4.336, "c": 10.506}, "sites": [["Sr", "2a", 0, 0, 0], ["Pd", "2a", 0, 0, 0.3882], ["Cu", "2b", 0, 0.5, 0.2529], ["Zn", "2a", 0, 0, 0.6284], ["Zn", "2b", 0, 0.5, 0.7554]], "relaxed_in": "r²SCAN", "starting_structure": "a calculated one from the Alexandria database"}, "ground_state": {"method": "r²SCAN", "program": "our DFT code", "energy_above_hull_meV_per_atom": 97, "magnetic_order": "none"}, "run_times": {"this_property": ["Our DFT code, r²SCAN single point with Bader charges (5 atoms, 864 k-points): 53 s on 4 vCPUs (Intel Xeon)."]}}